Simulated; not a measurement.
{"formula": "La2AgSn", "space_group": "P4/mmm", "property": "Mössbauer parameters", "of": {"nucleus": "119Sn"}, "method": {"name": "r²SCAN", "program": "dft", "known_error": "In our tests its isomer shifts missed 27 measured ones by 0.12 mm/s on average, and its splittings were typically a quarter off, and too large for tin(II)."}, "notes": ["The parameters are for atoms at rest. Velocities are for the γ ray of 23.87 keV. The splitting has the sign of eQVzz, for the excited level's tabulated quadrupole moment Q of −132 mb (Stone, IAEA, INDC(NDS)-0833, 2021).", "The hyperfine field rests on the calculated magnetic order, leaves out its orbital and dipolar parts, and isn't given as a value. At Sb in Pd₂MnSb it was 15% too large (Phys. Rev. C 13, OSTI 7362589).", "The isomer shift is against CaSnO₃ or SnO₂, from the density at the nucleus by a straight line that is fitted to the measured shifts of 27 sites. How well it ranks similar crystals hasn't been tested.", "Spin–orbit coupling is left out, which can move the gradients at and beside Sn. In our tests it moved some heavy elements' by next to nothing, and Bi's in Bi₂Se₃ by over half.", "The gradients are those of the magnetic state, whose order, uneven filling of the orbitals or slight distortion can give a site a gradient or an asymmetry that the structure's symmetry forbids."], "caution": "The crystal's structure or ground state is in some doubt; see the notes after the results.", "structure": {"cell": {"a": 5.369, "c": 4.114}, "sites": [["La", "2e", 0, 0.5, 0.5], ["Ag", "1a", 0, 0, 0], ["Sn", "1c", 0.5, 0.5, 0]], "relaxed_in": "r²SCAN", "starting_structure": "a calculated one from the Open Quantum Materials Database"}, "values": {"sites": {"Sn": {"isomer_shift_mm_per_s": 1.98, "quadrupole_splitting_mm_per_s": 0.19, "Vzz_1e21_V_per_m2": -2.31, "asymmetry": 0, "Vzz_axis": "along c", "contact_hyperfine_field_T": null}}}, "ground_state": {"method": "r²SCAN", "program": "dft", "energy_above_hull_meV_per_atom": 91, "magnetic_order": "ferromagnetic", "kind_of_order_is_decided_in_this_method": false}, "notes_on_the_results": {"notes": ["At Sn the calculation gives a contact hyperfine field of −2.9 T, counted as positive along the crystal's net spin moment.", "By Löwdin's projections, Sn's valence shell holds 1.41 s and 3.13 p electrons, of which the p orbital along the axis of Vzz holds 1.00 electrons, and the two across it 1.06 each on average. These counts move charge from anions to cations, so they compare only between sites with like neighbours, and to about 0.03 electron. In our tests an imbalance of under 0.2 electron followed the gradient poorly. In a few test crystals an s electron was worth about +3.6 mm/s of shift, and a p electron −0.4.", "The remaining notes are on the crystal's structure and ground state.", "Another structure of this formula, one from the Materials Project in space group Fm-3m, lies 35 meV per atom below the crystal.", "The magnetic order is undecided, since a rougher run with opposed spins, which are slight within the atomic spheres, ended near or below parallel spins and wasn't followed up. DFT often gives a metal weak moments that the real one lacks, so this one's may not be real."]}, "run_times": {"this_property": ["r²SCAN single point with electric field gradients, 2 runs (4 atoms, spin-polarised): 26 s (3,380 k-points) and 59 s (8,550 k-points) on 16 vCPUs (Intel Xeon).", "r²SCAN single point (4 atoms, 1,782 k-points, spin-polarised): 63 s on 4 vCPUs (Intel Xeon).", "Together these used 27 vCPU-minutes."]}}